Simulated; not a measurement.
{"formula": "C4H12BrN", "space_group": "P4/nmm", "property": "spin–orbit splittings at the band edges", "method": {"name": "r²SCAN with spin–orbit coupling", "program": "dft", "known_error": "In our tests on 11 semiconductors with no atom heavier than tellurium, r²SCAN's split-off energies were typically 5% under the measured ones (in Carrier and Wei, arXiv:cond-mat/0403409), while its gaps are usually too narrow, and its spin splittings have had only one test against measurement (Sakano et al., arXiv:1205.3005)."}, "notes": ["The bands, and so the gap, were made self-consistent with spin–orbit coupling, with no atom moved.", "The crystal has an inversion, which with time reversal keeps every level twofold, so no band's spins are split.", "The remaining notes are on the crystal's structure and ground state.", "In a crystal of molecules, the gap in r²SCAN+rVV10 was typically 35 to 45% narrower than by G₀W₀ in our tests."], "structure": {"origin_choice": 2, "cell": {"a": 7.547, "c": 5.385}, "sites": [["C", "8i", 0.25, 0.5892, 0.1614], ["H", "8i", 0.25, 0.0274, 0.0423], ["H", "16k", 0.0929, 0.6313, 0.7238], ["N", "2a", 0.75, 0.25, 0], ["Br", "2c", 0.25, 0.25, 0.6215]], "relaxed_in": "r²SCAN+rVV10", "starting_structure": "a measured one from the Crystallography Open Database"}, "values": {"r²SCAN_gap_without_the_coupling_eV": 5.41, "r²SCAN_gap_with_the_coupling_eV": 5.28, "valence_top_at": "A", "conduction_bottom_at": "Γ", "valence_spin_splitting_meV": 0, "valence_spin_splitting_coefficient_α_eV_Å": 0, "conduction_spin_splitting_meV": 0, "conduction_spin_splitting_coefficient_α_eV_Å": 0}, "ground_state": {"method": "r²SCAN+rVV10", "program": "dft", "energy_above_hull_meV_per_atom": 104, "magnetic_order": "none"}, "notes_on_the_results": {"notes": ["Without the coupling, neither edge is a threefold level that lies clear of the other bands, so no split-off energy is given."]}, "run_times": {"this_property": ["r²SCAN single point (36 atoms, 45 k-points): 8 s on 4 vCPUs (Intel Xeon).", "r²SCAN single point (36 atoms, 175 k-points): 7 s on 16 vCPUs (Intel Xeon).", "r²SCAN single point with band energies (36 atoms, 45 k-points, bands at 39 k-points): 4 s on 16 vCPUs (AMD EPYC).", "r²SCAN single point with band energies (36 atoms, 45 k-points, bands at 12 k-points): 10 s on 4 vCPUs (Intel Xeon).", "r²SCAN+SOC single point with band energies (36 atoms, 45 k-points, with a search for the band edges over many further k-points): 17 s on 16 vCPUs (Intel Xeon).", "Together these used 8.7 vCPU-minutes."]}}